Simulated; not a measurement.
{"formula": "Cu2BeSiTe4", "space_group": "I-42m", "property": "point defect", "of": {"defect": "Li on Be's site"}, "method": {"name": "HSE06 supercell at one k-point, with the atoms held where r²SCAN+rVV10 left them after a search in PBEsol, and corrected for its size", "program": "VASP 6.6.1, with our DFT code for the band gap and the permittivities, and pydefect 0.10.1 for the correction", "known_error": "Only two deep acceptors' levels were checked, which were 0.06 and 0.13 eV deeper than measured."}, "notes": ["Charges from +1 to −1 were calculated, in a supercell of 48 atoms whose images lie 10.9 Å apart. There, at one mean-value k-point, away from Γ, VASP relaxed seven defect structures with PBEsol, and then, with r²SCAN+rVV10, the best at each charge that the defect held. A relaxation stops, often at its first step in the second functional, once it is predicted to gain under 4 meV more in the first or 8 meV in the second, and that gain is counted. One that runs out of steps may have up to 50 meV left. The size correction (after Kumagai and Oba) uses a static permittivity of 11.9 to 12.0 by axis.", "Only the nearest neighbours are listed, so longer bonds may be left out.", "A shallow level's depth isn't the hybrid's own, since the model takes its mass and permittivity from the study in r²SCAN.", "The remaining notes are on the crystal's structure and ground state.", "The ground state's two gaps alone don't show whether spin–orbit coupling has inverted the bands.", "r²SCAN+rVV10 puts Cu's and Ag's filled d levels too high, so such a compound's gap is typically 0.6 to 1.1 eV too narrow, and can close.", "With spin–orbit coupling a gap in r²SCAN+rVV10 is usually too narrow, unless the bands are inverted, so it needn't be nearer the real one than the gap without."], "values": {"host_band_gap_eV": 0.82, "stable_charges": [0, -1], "transition_levels": [{"charges": "0/-1", "above_valence_band_eV": 0.04, "below_conduction_band_eV": 0.78, "kind": "shallow acceptor"}]}, "structure": {"cell": {"a": 5.786, "c": 11.838}, "sites": [["Cu", "4d", 0, 0.5, 0.25], ["Be", "2a", 0, 0, 0], ["Si", "2b", 0, 0, 0.5], ["Te", "8i", 0.244, 0.244, 0.1245]], "relaxed_in": "r²SCAN+rVV10", "starting_structure": "a calculated one, made by putting other elements into a structure from the Materials Project or the Crystallography Open Database and relaxing it with the learned potential PET-OMat"}, "ground_state": {"method": "r²SCAN+rVV10", "program": "our DFT code", "energy_above_hull_meV_per_atom": 33, "magnetic_order": "none"}, "notes_on_the_results": {"notes": ["VASP then ran HSE06 on two of the defect's structures and on the perfect cell, with the atoms held. Those are the states that were stable in r²SCAN or might become so, and the hybrid hasn't tested any other charge. The valence-band top is the perfect cell's highest level, moved by r²SCAN's step from its k-point to the true top, and the gap of 0.8 eV is HSE06's by our DFT code. These values leave out spin–orbit coupling, which narrows the ground state's gap by 0.16 eV.", "As the Fermi level rises through the gap, the defect's charge goes from 0 to −1. (0/−1) is shallow: no deeper state of its hole was found, and a hydrogen-like model with a calculated band mass of 0.37 free-electron masses binds it by roughly 0.035 eV. No positive state was found to be stable in the gap.", "Counting from the valence-band top, the study from r²SCAN+rVV10's energies, in the same gap, has (0/−1) shallow, about 0.035 eV from the valence-band top by a hydrogen-like model.", "At a charge of −1, it has 4 Te at 2.66 Å, where Be had 4 Te at 2.48 Å."]}, "run_times": {"this_property": ["Our DFT code, r²SCAN single point, 2 runs (8 atoms): 6 s (75 k-points) and 17 s (200 k-points) on 4 vCPUs.", "Our DFT code, r²SCAN single point with band energies, 3 runs (8 atoms): from 8 s (5×5×5 k-mesh, bands at 4 k-points) to 18 s (147 k-points, bands at 71 k-points) on 4 vCPUs, summing to 35 s.", "Our DFT code, HSE06 single point with band energies (8 atoms, 75 k-points, bands at 3 k-points): 89 s on 16 vCPUs (AMD EPYC).", "Our DFT code, HSE06 single point (8 atoms, 75 k-points): 22 s on 16 vCPUs (AMD EPYC).", "Our DFT code, r²SCAN DFPT Γ-point phonons, permittivity and Born charges with their ground state (8 atoms, 200 k-points, further k-points of its own for the field's response): 2.7 min on 4 vCPUs (AMD EPYC 9R45).", "pydefect, finite-size charge corrections, 7 runs: 2 to 3 s each on 4 vCPUs, summing to 17 s.", "Its runs, timed or not, include those on the perfect crystal, and the semilocal search for the defect's structures."]}}